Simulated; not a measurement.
{"formula": "NiP2S6", "space_group": "C2", "property": "lattice thermal conductivity", "of": {"temperature_K": 300}, "method": {"name": "the phonons' Boltzmann equation with three-phonon, four-phonon and isotope scattering, and wave-like tunnelling between branches, on forces from r²SCAN+rVV10", "program": "The DFT code, phono3py 4.13 and FourPhonon 1.3, with our own scripts for the force constants", "known_error": "In our test of r²SCAN+rVV10 near 300 K on 14 crystals of layers or chains, and none of molecules, it was typically a factor of 1.4 from the measured value, and mostly too high."}, "notes": ["The crystal is taken as perfectly ordered, and any mixing of its elements on one kind of site, as in a solid solution, would usually lower the conductivity, and greatly if their masses differ widely.", "The conductivity is a mean over directions, for the perfect lattice as it is at 0 K, whether or not that survives to this temperature.", "The force constants were fitted to the forces in 158 randomly displaced supercells, with Born charges found by perturbation theory with r²SCAN.", "Across weak bonds the value is the least sure: in three layered crystals, other random supercells moved it by 11 to 24%, and the ratio of the best direction to the worst by up to 37%.", "The strongest bonds set the cubic forces' share, which says little of a loosely held atom.", "The carriers' medians are weighted by the heat that each mode carries, and that of the free path needn't be the product of the other two. These medians follow whichever modes still carry the heat, so more scattering can raise them.", "The carriers' speed along a direction is only its part that way, and the figures that name no direction are of the mean.", "Branches are counted from the lowest at each wavevector.", "The phonons' mesh has 990 wavevectors, and a listed mode's share of the heat is that of all its equivalent wavevectors together. The modes nearest Γ also stand for the longer waves that the mesh misses, so their shares, and those of the lowest frequencies, depend on the mesh.", "Tunnelling between branches is in the conductivity, and is left out of the shares of the heat and of the medians.", "The grains' walls are taken to scatter every phonon. The values by axis within one grain include tunnelling.", "An element's sites are numbered in the order in which the structure lists them.", "Wavevectors q are in the reciprocal axes of the conventional cell."], "caution": "The crystal's structure or ground state is in some doubt; see the notes after the results.", "structure": {"cell": {"a": 5.728, "b": 9.926, "c": 6.596, "beta": 106.27}, "sites": [["Ni", "2a", 0, 0, 0], ["P", "4c", 0.0551, 0.3331, 0.1691], ["S", "4c", 0.2288, 0.1539, 0.2425], ["S", "4c", 0.2325, 0.8471, 0.24], ["S", "4c", 0.23, 0.9988, 0.7608]], "relaxed_in": "r²SCAN+rVV10", "starting_structure": "a calculated one from the Alexandria database"}, "values": {"conductivity_W_per_m_K": 8.6, "conductivity_by_axis_W_per_m_K": {"a": 12, "b": 11, "c": 3.2}, "principal_conductivities_W_per_m_K": [2.4, 11, 12], "isotopically_pure_conductivity_W_per_m_K": 8.6, "conductivity_in_100_nm_grains_W_per_m_K": 4.8, "conductivity_by_axis_within_one_100_nm_grain_W_per_m_K": {"a": 6.8, "b": 6.4, "c": 1.6}, "frequency_below_which_heat_is_carried_in_100_nm_grains_cm-1": {"50%": 68, "90%": 131}, "percent_of_heat_by_the_lowest_three_branches_in_100_nm_grains": 84, "lattice_thermal_diffusivity_mm2_per_s": 4.9, "isochoric_heat_capacity_MJ_per_m3_K": 1.74, "heat_carriers": {"median_free_path_nm": 69, "median_speed_km_per_s": 3.1, "median_lifetime_ps": 19, "percent_of_heat_capacity_that_carries_half_the_heat": 1.2}, "heat_carriers_along_the_best_direction": {"median_speed_km_per_s": 2.9, "median_lifetime_ps": 18, "percent_of_heat_capacity_that_carries_half_the_heat": 0.73}, "heat_carriers_along_the_worst_direction": {"median_speed_km_per_s": 1.8, "median_lifetime_ps": 39, "percent_of_heat_capacity_that_carries_half_the_heat": 0.14}, "frequency_below_which_heat_is_carried_cm-1": {"50%": 53, "90%": 110}, "percent_of_heat_by_frequency_cm-1": {"0 to 40": 31, "40 to 60": 26, "60 to 80": 17, "80 to 100": 11, "100 to 120": 7, "120 to 140": 3, "140 to 160": 1, "over 160": 4}, "percent_of_heat_by_branch": {"1": 20, "2": 28, "3": 42, "4": 2, "5": 2, "6": 1, "7 to 27": 5}, "modes_that_carry_the_most_heat": [{"branch": 3, "at": "q = (0, 1/5, 1/9)", "equivalent_wavevectors": 4, "frequency_cm-1": 41, "speed_km_per_s": 5.6, "lifetime_ps": 43, "percent_of_heat": 2.5}, {"branch": 3, "at": "q = (1/11, 0, 0)", "equivalent_wavevectors": 2, "frequency_cm-1": 32, "speed_km_per_s": 5.9, "lifetime_ps": 79, "percent_of_heat": 2.4}, {"branch": 3, "at": "q = (1/11, 0, −1/9)", "equivalent_wavevectors": 2, "frequency_cm-1": 33, "speed_km_per_s": 5.7, "lifetime_ps": 70, "percent_of_heat": 2.2}, {"branch": 3, "at": "q = (0, 1/5, 0)", "equivalent_wavevectors": 2, "frequency_cm-1": 40, "speed_km_per_s": 5.8, "lifetime_ps": 46, "percent_of_heat": 1.9}, {"branch": 3, "at": "q = (1/11, 1/5, 0)", "equivalent_wavevectors": 4, "frequency_cm-1": 50, "speed_km_per_s": 5.5, "lifetime_ps": 31, "percent_of_heat": 1.8}, {"branch": 3, "at": "q = (1/11, 1/5, −1/9)", "equivalent_wavevectors": 4, "frequency_cm-1": 51, "speed_km_per_s": 5.5, "lifetime_ps": 30, "percent_of_heat": 1.6}, {"branch": 2, "at": "q = (0, 1/5, 1/9)", "equivalent_wavevectors": 4, "frequency_cm-1": 26, "speed_km_per_s": 3.2, "lifetime_ps": 64, "percent_of_heat": 1.3}, {"branch": 3, "at": "q = (1/11, 1/5, 1/9)", "equivalent_wavevectors": 4, "frequency_cm-1": 51, "speed_km_per_s": 5.4, "lifetime_ps": 27, "percent_of_heat": 1.2}], "heat_capacity_weighted_anharmonic_linewidth_percent_of_frequency": 0.87, "cubic_forces_at_classical_thermal_displacements_percent_of_harmonic": 16, "four_phonon_percent_of_heat_carrying_phonons_scattering": 5, "tunnelling_percent_of_conductivity": 1}, "ground_state": {"method": "r²SCAN+rVV10", "program": "dft", "energy_above_hull_meV_per_atom": 104, "magnetic_order": "none"}, "notes_on_the_results": {"notes": ["The direction of the lowest principal value lies 1° from the normal to a and b.", "The conductivity would be 6% higher without four-phonon scattering, and 3% lower in the relaxation-time approximation.", "Our own correction for the longest sound waves, which phono3py's mesh samples poorly, gives 10% of the conductivity.", "By the fitted force constants, the lowest optical mode at Γ is 105 cm⁻¹, with 93% of its kinetic energy on S (46% on S3 and 38% on S2); and the lowest mode of the waves that double the cell, at q = (0, 0, 1/2), is 19 cm⁻¹, moving the atoms mostly along b, with 62% of its kinetic energy on S (21% on S3 and 21% on S2), 20% on P and 19% on Ni. Under 40 cm⁻¹ the fit can be off by tens of cm⁻¹, and can hide a weak instability. A mode can be low because its atoms are heavy, so these shares needn't show which atom is held most loosely.", "A separate calculation of its harmonic spectrum, by frozen waves, found no imaginary mode at its own wavevectors.", "The remaining notes are on the crystal's structure and ground state.", "In r²SCAN+rVV10, a gap as narrow as this crystal's is often half the real one, or less."]}, "run_times": {"this_property": ["Drawing of randomly displaced supercells: 2 s on 4 vCPUs (Intel Xeon).", "r²SCAN+rVV10 single point, 162 runs: from 5 s (27 atoms, 30 k-points) to 67 s (45 atoms, 40 k-points) on 16 vCPUs, summing to 49 min.", "r²SCAN DFPT permittivity and Born charges with their ground state (9 atoms, 245 k-points, further k-points of its own for the field's response): 33 s on 16 vCPUs (Intel Xeon).", "phono3py and FourPhonon, phonon Boltzmann transport with three-phonon scattering and randomly sampled four-phonon processes, after a fit of force constants to given forces (9 atoms, 990 three-phonon q-points): 9.3 min on 16 vCPUs (Intel Xeon).", "Together these used 16 vCPU-hours."]}}